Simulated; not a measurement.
{"formula": "AlCr2Te4", "space_group": "Fd-3m", "property": "band gap", "method": {"name": "HSE06, without phonons or spin–orbit coupling", "program": "dft", "known_error": "In our tests HSE06 left no gap in two magnets that are measured to have one of about 1 eV or more."}, "notes": ["The calculation keeps the crystal's symmetry, so it could miss a gap that needs orbitals or charges to order, or atoms to pair.", "The remaining notes are on the crystal's structure and ground state.", "r²SCAN+rVV10 can give a metal moments that are too large, or that the real one lacks, and can choose the wrong order."], "structure": {"origin_choice": 2, "cell": {"a": 11.471}, "sites": [["Al", "8a", 0.125, 0.125, 0.125], ["Cr", "16d", 0.5, 0.5, 0.5], ["Te", "32e", 0.2584, 0.2584, 0.2584]], "relaxed_in": "r²SCAN+rVV10", "starting_structure": "a calculated one from the Alexandria database"}, "values": {"band_gap_eV": 0.0}, "ground_state": {"method": "r²SCAN+rVV10", "program": "dft", "energy_above_hull_meV_per_atom": 31, "band_gap_eV": 0.0, "band_gap_with_spin_orbit_eV": 0.0, "magnetic_order": "ferromagnetic"}, "notes_on_the_results": {"notes": ["Neither spin has a gap at the Fermi level in HSE06."]}, "run_times": {"this_property": ["HSE06 single point with band energies (14 atoms, 4×4×4 k-mesh, bands at 1 k-point, spin-polarised): 82 s on 16 vCPUs (Intel Xeon).", "HSE06 single point with band energies (14 atoms, 4×4×4 k-mesh, bands at 1 k-point, spin-polarised): 95 s on 32 vCPUs (Intel Xeon).", "PBEsol+U single point, 6 runs (14 atoms, 2×2×2 k-mesh, spin-polarised): 11 to 17 s each on 4 vCPUs (Intel Xeon), summing to 84 s.", "PBEsol+U search for the lowest filling of the orbitals (14 atoms, 2×2×2 k-mesh, spin-polarised, light settings): 14 s on 4 vCPUs (Intel Xeon).", "Together these used 79 vCPU-minutes."]}}